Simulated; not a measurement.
{"formula": "In(SeH)Se", "space_group": "Pc", "property": "orbital make-up of the electronic states", "method": {"name": "r²SCAN+rVV10, with Löwdin's projections of the states", "program": "our DFT code", "known_error": "In our tests on 61 crystals, our DFT code and VASP agreed within 0.05 eV on a centre and 1 point on a share nine times in ten, but another choice of orbitals often changes a share by 10 to 60% of itself, and typically moves a centre by 0.1 eV, or by 0.3 for an early metal's d and 0.7 for a metal's p."}, "notes": ["Our DFT code projects the states on free atoms' orbitals, made orthogonal by Löwdin's method, and our own script averages over energy, so counts and shares are approximate.", "A shell's centre is the mean energy of the middle 80% of its filled states, over all its element's atoms, and its marks are the means around their 10% and 90% points. Its count includes its share of the bonds, so a formally empty shell has one too.", "Energies are from the valence-band top, and states are counted down to −12 eV, or −17 for In 5s, In 5p and Se 4p. A shell may have gaps between its marks, so its centre is a mean and needn't be a level. Weight in a distant band can pull a mark far out, and the centre too.", "The shares of the highest filled and the lowest empty state are means over any states that are degenerate with them. Those within 0.3 eV can differ, since a flatter band nearby can outweigh that state.", "The rest of the states lies in shells that aren't named, such as most elements' outer s, or in no orbital, as between the atoms.", "These states are calculated without spin–orbit coupling, which would split In 5p and Se 4p."], "caution": "The crystal's structure or ground state is in some doubt; see the notes after the results.", "structure": {"cell": {"a": 6.872, "b": 4.063, "c": 6.962, "beta": 90.98}, "sites": [["In", "2a", 0, 0.2402, 0], ["H", "2a", 0.3683, 0.437, 0.1829], ["Se", "2a", 0.3665, 0.2017, 0.0201], ["Se", "2a", 0.8222, 0.2582, 0.3319]], "relaxed_in": "r²SCAN+rVV10", "starting_structure": "a calculated one from the Open Quantum Materials Database"}, "values": {"filled_shells": {"In 5s": {"electrons_per_atom": 1.0, "centre_eV": -6.18, "lower_mark_eV": -12.4, "upper_mark_eV": -4.2}, "In 5p": {"electrons_per_atom": 1.6, "centre_eV": null, "lower_mark_eV": null, "upper_mark_eV": -1.9}, "H 1s": {"electrons_per_atom": 0.6, "centre_eV": -4.57, "lower_mark_eV": -5.3, "upper_mark_eV": -3.2}, "Se 4p": {"electrons_per_atom": 4.5, "centre_eV": -2.61, "lower_mark_eV": -5.3, "upper_mark_eV": -0.8}}, "shares_within_0.3_eV_of_the_valence_band_top_percent": {"Se 4p": 97, "In 5p": 1, "the rest": 1}, "shares_within_0.3_eV_of_the_conduction_band_bottom_percent": {"In 5s": 44, "Se 4p": 33, "In 5p": 7, "H 1s": 1, "the rest": 15}, "shares_of_the_highest_filled_state_percent": {"Se 4p": 98, "In 5p": 1, "In 5s": 1, "the rest": 1}, "shares_of_the_lowest_empty_state_percent": {"In 5s": 47, "Se 4p": 30, "In 5p": 5, "H 1s": 1, "the rest": 16}}, "ground_state": {"method": "r²SCAN+rVV10", "program": "our DFT code", "energy_above_hull_meV_per_atom": 4, "magnetic_order": "none"}, "notes_on_the_results": {"notes": ["Part of In 5p lies far down, among the s bands, which pull its lower mark down to −13.1 eV, and can pull its centre too, which comes out at −5.33 eV, so neither is given as a value.", "The remaining notes are on the crystal's structure and ground state.", "At its size, the gap in r²SCAN+rVV10 is typically 20 to 40% too narrow, by our tests, and can be under half the real one."]}, "run_times": {"this_property": ["Our DFT code, r²SCAN+rVV10 single point with density of states (8 atoms, 175 k-points, 896-point k-mesh for the density of states): 53 s on 16 vCPUs (Intel Xeon)."]}}